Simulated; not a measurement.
{"fragment": "Si2Cl6", "formula": "Si2Cl6", "covered_by": "Si*, 12 in the cell, or 8.8 a nm²", "face": "C54-TiSi₂(111)", "about": "Part of a network of reactions for the thermal atomic layer deposition of TiSi2 on itself. The slab was cut from the crystal at rev-vdW-DF2's lattice (a = 4.805, b = 8.267, c = 8.541 Å), and is 6.9 Å thick, with its lowest 42% of atoms held and Si outermost. In rev-vdW-DF2 it had the lowest surface energy of 26 endings of 9 low-index faces that aren't polar, each in its smallest cell, at chemical potentials midway between those of the film's equilibria with its two neighbouring solids. In rev-vdW-DF2's tests of this slab with Cl, CO and an adatom, a finer k-mesh than the energies' moved an energy of adsorption by up to 0.01 eV (1.1%), a wider cell (where the site was the same) by 0.006 eV (0.5%), and more held layers by 0.04 eV (3.5%), where the percentages are of those energies' mean size. The film is taken to be this form of the crystal, though it may grow in another, or be amorphous.", "method": "Plane-wave PAW DFT in our DFT code. rev-vdW-DF2 made the structures and vibrations, from starts that learned potentials proposed, and r²SCAN+rVV10, optB88-vdW and RPBE are single points on those structures. optB88-vdW is close kin to rev-vdW-DF2, so their agreement shows little. RPBE has no dispersion, so it binds large fragments too weakly, to the slab and to each other. A star marks what is adsorbed. Energies are electronic, with no zero-point energy unless they say so. PET-MAD ran with D3 dispersion. The slab is Ti24Si48, with its lowest 30 atoms held, in a cell of 1.36 nm² by 27.5 Å, with a dipole correction. Its k-mesh is 2×2 shifted for structures and 3×3 for energies, which are extrapolated from a Gaussian smearing of 0.2 eV. Each energy had a search for lower electronic states. rev-vdW-DF2's also tested for a magnet, and the other methods have spin only where it found one. In a bond or a structure the slab's atoms are marked (s) and the layer's (l), and z is from the slab's highest atom under the layer alone. Atoms count as bonded within 1.22 times the sum of their covalent radii plus 0.1 Å, and hollows of different stacking aren't told apart. Wavenumbers are with the slab held still, so by the reduced mass the stretch of a bond to one of its atoms is too low, by up to about half where that atom is much the lighter. The layer is held still too, so the stretch of a heavy atom's bond to one of its light atoms can be several times too low. The layer serves as the surface. Its atoms stay near their places in the lowest arrangement found in which all touch the slab, and none of the slab's moves by over about 1.8 Å. Each energy is taken against that layer alone. Whatever the equation names is added to the whole layer. Whether such a layer would form, or last at a process's temperature, isn't tested here.", "the_layer_alone_in_rev-vdW-DF2": {"copies_by_their_bonds": {"Si to 4 Si and 2 Ti": 6, "Si to 2 Si and 1 Ti": 6}, "contacts_of_bonding_length_between_copies": {"Si–Si": 12}, "it_rebuilds_the_face": "It moves atoms of the slab by up to about 1.2 Å."}, "known_errors": ["Against 9 binding energies of H, O and small molecules on Ru, Rh and Ir, derived from measurements, the mean absolute error was 0.33 eV (29% of the mean size) in rev-vdW-DF2, 0.49 (43%) in r²SCAN+rVV10, 0.33 (29%) in optB88-vdW and 0.29 (25%) in RPBE. In rev-vdW-DF2, all of them were too strong. RPBE's error is mostly that of NH₃ and two alkanes, which it binds too weakly or not at all. In rev-vdW-DF2, 7 differences between them of over 0.2 eV (0.61 on average) were 25% off, and 100% had the right sign. So rev-vdW-DF2 missed our pass mark (0.2 eV and 25%, with differences under 50% off and 85% right in sign). Trends between faces are barely tested. No measured case had a halogen, a precursor or a large ligand, or was on Mo or a compound.", "That check is of clean faces. Among spectators only two values were checked, water's binding among O on Ru and CO's barrier to burning among O on Rh (with 0.44 of a layer, against the measured 0.5), and the mean absolute error was 0.18 eV (20% of the mean size) in rev-vdW-DF2, 0.33 (37%) in r²SCAN+rVV10, 0.18 (21%) in optB88-vdW and 0.27 (30%) in RPBE. These are too few for a pass.", "A lower arrangement may exist. A fragment that is no step's reactant has seldom had such a start.", "Of 161 random states and tops on covered faces, a search twice as long from another seed found one lower by over 0.1 eV for 29 (18%), by 1.12 eV at most, and only a higher one for 25. It found one for 1 of the 2 that had none.", "In 14 random cases with no spin in the narrower cells, VASP's r²SCAN+rVV10 gave the saddles' heights over their two ends within 0.008 eV of this program's on average (1.0% of their mean size), and 0.04 eV at worst."], "search": "The learned potential PET-MAD relaxed 112 starts, and then 96 changes to the lowest. The starts brought the free molecule down onto the layer, so a lower form may lie behind a barrier. Another learned potential relaxed the lowest again, with more starts. DFT relaxed 4 of the proposed structures.", "reaction": "Si2Cl6(g) → Si2Cl6*", "its_energy_eV": {"covered": {"rev-vdW-DF2": -0.55, "r²SCAN+rVV10": -0.54, "optB88-vdW": -0.72, "RPBE": 0.46, "range": "1.18 eV, 208% of their mean size (0.18 eV without RPBE)", "signs": "differ, but only by RPBE's"}, "clean": {"rev-vdW-DF2": -0.49, "r²SCAN+rVV10": -0.5, "optB88-vdW": -0.65, "RPBE": 0.38}}, "rise_from_the_clean_face_eV": {"rev-vdW-DF2": -0.06, "r²SCAN+rVV10": -0.04, "optB88-vdW": -0.07, "RPBE": 0.08, "range": "0.15 eV, of values near zero (0.03 eV without RPBE)", "signs": "differ, but only by RPBE's"}, "in_rev-vdW-DF2": {"bonded": "no bond to the slab", "bonded_on_the_clean_face": "no bond to the slab", "bonds_to_the_slab_Å": "none, and the nearest contact is 3.58 Å", "own_bonds_Å": {"Cl1–Si2": 2.05, "Si2–Cl3": 2.05, "Si2–Cl4": 2.06, "Si2–Si5": 2.38, "Si5–Cl6": 2.05, "Si5–Cl7": 2.05, "Si5–Cl8": 2.05}, "bader_charge_e": -0.09, "bader_charges_e": {"Cl1": -0.71, "Si2": 2.13, "Cl3": -0.73, "Cl4": -0.74, "Si5": 2.14, "Cl6": -0.73, "Cl7": -0.74, "Cl8": -0.71}, "work_function_eV": {"the_layer_alone": 5.03, "with_it": 5.06}, "wavenumbers_cm-1": "9 11 14 29 32 40 43 77 85 112 122 129 162 170 189 199 226 322 429 551 557 562 570 577", "structure_Å": "Cl1 0.00 0.00 6.65; Si2 -0.36 0.60 4.72; Cl3 1.40 1.32 3.95; Cl4 -0.97 -1.06 3.67; Si5 -2.02 2.30 4.77; Cl6 -1.29 4.05 4.00; Cl7 -3.72 1.75 3.77; Cl8 -2.53 2.63 6.73"}, "run_times": ["a search for a fragment's layers with the learned potential PET-MAD (102 atoms): 2,171 s on 16 vCPUs (AMD EPYC).", "anneals by molecular dynamics, and relaxations with a learned potential, and not DFT (84 atoms): 143 s on one shared H100.", "relaxations with a learned potential, and not DFT, 2 runs (84 to 92 atoms): 1 to 11 s each on one shared H100.", "rev-vdW-DF2 relaxation of a slab in our DFT code, 6 runs (84 to 92 atoms): 62 to 351 s each on 16 vCPUs (AMD EPYC, Intel Xeon).", "rev-vdW-DF2 single point on a slab in our DFT code, with a search for lower electronic states, 4 runs (84 to 92 atoms): 19 to 460 s each on 16 vCPUs (AMD EPYC, Intel Xeon).", "a search for a fragment's poses with the learned potential PET-MAD (92 atoms): 1,093 s on 16 vCPUs (Intel Xeon).", "r²SCAN+rVV10 single point on a slab in our DFT code, with a search for lower electronic states, 2 runs (84 to 92 atoms): 194 to 252 s each on 16 vCPUs (AMD EPYC, Intel Xeon).", "optB88-vdW single point on a slab in our DFT code, with a search for lower electronic states, 2 runs (84 to 92 atoms): 33 to 48 s each on 16 vCPUs (AMD EPYC).", "RPBE single point on a slab in our DFT code, with a search for lower electronic states, 2 runs (84 to 92 atoms): 37 to 47 s each on 16 vCPUs (AMD EPYC, Intel Xeon).", "rev-vdW-DF2 force constants of an adsorbate by finite differences in our DFT code, 2 runs (92 atoms): 487 to 1,101 s each on 16 vCPUs (Intel Xeon)."]}